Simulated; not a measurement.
{"series": "Core levels after adsorption of substituted benzenes on amorphous HfO₂ with 6.7 OH per nm²", "what_changes": "the substituent", "about": "These values are gathered from the members' own records, and the series may have further members that aren't given here. A pair of members is compared in the methods that have both. The methods disagree on it if two put it in opposite orders, each by more than any stated margin, and it's otherwise too close to tell if one is within that margin. Signs are counted likewise. A percentage is null where the mean size is within the margin. Agreement between methods doesn't show that they're right.", "quantities": [{"quantity": "shift of the named atom's line from the free molecule's, in eV", "methods_and_checks": ["Plane-wave PAW DFT in VASP 6.6.1, as the difference of total energies with and without a core hole, corrected on a surface for the hole's periodic images. Each functional takes the same structure, which r²SCAN+rVV10 in our DFT code relaxed, mostly from a learned potential's proposal. Each element's binding energies are tied to one measured line, so the functionals' agreement on their size shows little, and it's their changes between members that test them. The runs have a frozen core, and on our test molecules r²SCAN's 2p shifts of Al, Si, P and S were on average 6 to 7% larger than all-electron PySCF's, by up to 0.6 eV, and some metals' were off by as large a share or more. A small shift whose initial- and final-state parts nearly cancel can be off by a larger one. A member with unlike atoms of an element gives the sort that its note names. Unless the quantity names an element, that atom can be of another element from one member to the next, as the one that binds comes first. Outside metals each face has its own zero, its vacuum level, so a change of binding energy between faces includes that of their potentials, and spectra wouldn't show it as it stands. Members can differ in their site and coverage, and their own records have the known errors."], "members": [{"member": "aniline", "note": "1s of N in aniline, bonded to 2 H and C, and to Hf of the surface; counted from free aniline's N bonded to 2 H and C; its sort is unchecked against measurements", "r²SCAN": -0.96, "HSE06": -0.89, "PBEsol": -1.02}, {"member": "PhSH", "note": "2p3/2 of S in PhSH, bonded to H and C, and to Hf of the surface; counted from free PhSH's S bonded to H and C; its sort is unchecked against measurements", "r²SCAN": -0.68, "HSE06": -0.63, "PBEsol": -0.79}, {"member": "benzaldehyde", "note": "1s of O in benzaldehyde, bonded to C, and to Hf of the surface; counted from free benzaldehyde's O bonded to C; its sort is unchecked against measurements", "r²SCAN": -0.29, "HSE06": -0.28, "PBEsol": -0.4}], "agreement": {"margin": 0.1, "all methods": {"on_each_member's_sign": {"agree": 3, "disagree": 0}, "on_each_pair's_order": {"agree": 3, "disagree": 0}}, "HSE06 against r²SCAN": {"on_each_member's_sign": {"agree": 3, "disagree": 0}, "on_each_pair's_order": {"agree": 3, "disagree": 0}, "mean_difference": 0.0433, "mean_absolute_difference_as_percent_of_the_mean_size": 6.7, "mean_absolute_difference_in_changes_between_members_as_percent_of_their_mean_size": 9.0}, "PBEsol against r²SCAN": {"on_each_member's_sign": {"agree": 3, "disagree": 0}, "on_each_pair's_order": {"agree": 3, "disagree": 0}, "mean_difference": -0.0933, "mean_absolute_difference_as_percent_of_the_mean_size": 14.5, "mean_absolute_difference_in_changes_between_members_as_percent_of_their_mean_size": 7.5}}}, {"quantity": "C 1s binding energy from the clean face's vacuum level, in eV", "methods_and_checks": ["Plane-wave PAW DFT in VASP 6.6.1, as the difference of total energies with and without a core hole, corrected on a surface for the hole's periodic images. Each functional takes the same structure, which r²SCAN+rVV10 in our DFT code relaxed, mostly from a learned potential's proposal. Each element's binding energies are tied to one measured line, so the functionals' agreement on their size shows little, and it's their changes between members that test them. The runs have a frozen core, and on our test molecules r²SCAN's 2p shifts of Al, Si, P and S were on average 6 to 7% larger than all-electron PySCF's, by up to 0.6 eV, and some metals' were off by as large a share or more. A small shift whose initial- and final-state parts nearly cancel can be off by a larger one. A member with unlike atoms of an element gives the sort that its note names. Unless the quantity names an element, that atom can be of another element from one member to the next, as the one that binds comes first. Outside metals each face has its own zero, its vacuum level, so a change of binding energy between faces includes that of their potentials, and spectra wouldn't show it as it stands. Members can differ in their site and coverage, and their own records have the known errors."], "members": [{"member": "aniline", "note": "1s of C in aniline, bonded to 2 C and N; its sort is unchecked against measurements", "r²SCAN": 290.55, "HSE06": 290.64, "PBEsol": 290.54}, {"member": "PhSH", "note": "1s of C in PhSH, bonded to 2 C and S; its sort is unchecked against measurements", "r²SCAN": 290.49, "HSE06": 290.58, "PBEsol": 290.49}, {"member": "benzaldehyde", "note": "1s of C in benzaldehyde, bonded to H, O and C; its own record has a doubt; its sort is unchecked against measurements. Its energy was slow to settle, probably as electrons drifted into a level that the hole pulls down, so every functional's value may include some or all of that transfer. Its values, but for PBEsol's, are from a second start, which stops sooner, with less transfer of electrons, and where a transfer is real the first may be the better.", "HSE06": 292.34, "PBEsol": 291.82}]}, {"quantity": "shift from the substrate's own line, of a surface atom that the species has changed, in eV", "methods_and_checks": ["Plane-wave PAW DFT in VASP 6.6.1, as the difference of total energies with and without a core hole, corrected on a surface for the hole's periodic images. Each functional takes the same structure, which r²SCAN+rVV10 in our DFT code relaxed, mostly from a learned potential's proposal. Each element's binding energies are tied to one measured line, so the functionals' agreement on their size shows little, and it's their changes between members that test them. The runs have a frozen core, and on our test molecules r²SCAN's 2p shifts of Al, Si, P and S were on average 6 to 7% larger than all-electron PySCF's, by up to 0.6 eV, and some metals' were off by as large a share or more. A small shift whose initial- and final-state parts nearly cancel can be off by a larger one. A member with unlike atoms of an element gives the sort that its note names. Unless the quantity names an element, that atom can be of another element from one member to the next, as the one that binds comes first. Outside metals each face has its own zero, its vacuum level, so a change of binding energy between faces includes that of their potentials, and spectra wouldn't show it as it stands. Members can differ in their site and coverage, and their own records have the known errors."], "members": [{"member": "aniline", "note": "4f7/2 of surface Hf bonded to 6 O, and to N of the species; its sort is unchecked against measurements", "r²SCAN": 0.31, "HSE06": 0.33, "PBEsol": 0.28}, {"member": "PhSH", "note": "4f7/2 of surface Hf bonded to 6 O, and to S of the species; its sort is unchecked against measurements", "r²SCAN": 0.24, "HSE06": 0.26, "PBEsol": 0.22}, {"member": "benzaldehyde", "note": "4f7/2 of surface Hf bonded to 6 O, and to O of the species; its sort is unchecked against measurements", "r²SCAN": 0.27, "HSE06": 0.29, "PBEsol": 0.25}], "agreement": {"margin": 0.1, "all methods": {"on_each_member's_sign": {"agree": 3, "disagree": 0}, "on_each_pair's_order": {"agree": 0, "disagree": 0, "too_close_to_tell": 3}}, "HSE06 against r²SCAN": {"on_each_member's_sign": {"agree": 3, "disagree": 0}, "on_each_pair's_order": {"agree": 0, "disagree": 0, "too_close_to_tell": 3}, "mean_difference": 0.02, "mean_absolute_difference_as_percent_of_the_mean_size": 7.3, "mean_absolute_difference_in_changes_between_members_as_percent_of_their_mean_size": null}, "PBEsol against r²SCAN": {"on_each_member's_sign": {"agree": 3, "disagree": 0}, "on_each_pair's_order": {"agree": 0, "disagree": 0, "too_close_to_tell": 3}, "mean_difference": -0.0233, "mean_absolute_difference_as_percent_of_the_mean_size": 8.5, "mean_absolute_difference_in_changes_between_members_as_percent_of_their_mean_size": null}}}]}